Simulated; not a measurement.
{"material": "amorphous SiO₂/largely crystalline HfO₂ with an oxide layer of 75% Al and 25% Nb", "family": "dipole layers between amorphous silica and largely crystalline hafnia", "design": {"dopant": "Nb", "codopant": "Al", "share": 75}, "added_cations_1e14_per_cm2": {"Al": 5.44, "Nb": 1.81}, "method": "Learned potentials made this structure. NEP89 quenched the two films, and PET-MAD relaxed them, and then, with every mass set to 25 u, melted the middle of the stack at 5000 K, held it at 3200 K for 4.5 ps, cooled it to 1400 K in 9 ps and then to 100 K, and relaxed it. r²SCAN at 500 eV (PAW, Γ point, dipole correction) then relaxed it for up to 12 steps, towards 0.12 eV/Å. Atoms tagged 0 stayed where the potentials put them, and those tagged 2 moved as one body. The undoped stacks' and crystalline oxides' values were calculated beforehand in the DFT code, with the same PAW files. A threshold shift is the vacuum step of a blank, which is the same stack with a layer of HfO₂, less this stack's.", "check_against_measurements": "This method missed its check: for six elements, differences between mean shifts were 0.32 V off, where 0.25 was allowed and predicting no change gives 0.44. That supports a large change's direction, and not its size. The other quantities are unchecked. Measured with Al alone, in other stacks: +40 mV for each 10¹⁴/cm² (Suarez-Segovia et al., IEEE Electron Device Letters), and +0.12 V for 0.56 nm of its oxide (Zheng et al., IEEE Transactions on Electron Devices, 2022). No measured shift was compared for Nb.", "limits": "There is no silicon channel, gate metal or fixed charge, and the layer was put at the interface by hand. The potentials have no explicit long-range electrostatics. PET-MAD's energies favour large dipoles more than r²SCAN's do, so it probably exaggerates differences between layers. The slab's free faces can set its gap. The melt's height is fixed by an assumed volume for each oxide, which the added thickness mostly repeats.", "note": "This is one small glass. Its step scatters from glass to glass by 0.6 to 1.2 V, depending on the layer, so only the mean of many is a prediction. A state's shares are as the DFT code divides it among the atoms, and another division would give other shares.", "zero_of_the_shifts": "The blank only adds HfO₂ to HfO₂, which should shift nothing, yet its vacuum step lies 0.26 ± 0.05 V from that of the stack with no layer, for an unknown cause. So the zero of these shifts is unsure by about that much, and those from the blank were mostly more negative than the measured ones.", "threshold_shift_of_all_cells_V": {"mean": 0.291, "standard_error": 0.074, "cells": 128, "mean_from_the_stack_with_no_layer": 0.556}, "r2SCAN": {"vacuum_step_hafnia_less_silica_eV": -0.7, "slab_gap_eV": 3.492, "highest_filled_state_shares": {"O": 0.95, "Si": 0.0, "Hf": 0.05, "Al": 0.0, "Nb": 0.0}, "lowest_empty_state_shares": {"O": 0.32, "Si": 0.01, "Hf": 0.04, "Al": 0.01, "Nb": 0.62}, "threshold_shift_V": -1.206, "largest_force_left_eV_per_angstrom": 0.109, "dopants": {"Al": {"effective_coordination_number": 4.25, "oxygen_bond_angstrom": 1.812, "share_of_its_oxygens_on_Si": 0.32, "share_of_its_oxygens_on_Hf": 0.68}, "Nb": {"effective_coordination_number": 4.71, "oxygen_bond_angstrom": 1.911, "share_of_its_oxygens_on_Si": 0.22, "share_of_its_oxygens_on_Hf": 0.56}}, "Si_O_Si_bridges": 41, "oxygens_on_one_Si": 13, "O_O_bonds": 0}, "structure_from_the_learned_potentials": {"cell_angstrom": [10.5, 10.5, 29.0], "elements": "O O O O O Si O Si O O O O Si O Si O Si O Si O O O O Si O Si Si Si O Si O O O Si O Si Si O Si Si O O Si O O Si O Si O O O O O O O Si Si O O O O Si O O O O O O Si O O Si O Hf O O O O Hf Hf O O Hf O O Hf O O Hf O Hf O O O O O Hf O Hf O O O O O O O Hf O O O Hf Hf Hf O O Hf O Hf Hf O O O Hf Hf Hf O O O O O O Hf Hf Hf O O Hf O O O O O O Hf O O Al Nb Nb O O Al O Al O Al Al O O O Al O O O O O", "tags": "0001011101010110011000000001011011100000001011011100110001011111101111011222212112112211212122221211222212212112211212122211112221121112111112121111111111111111111111", "positions_angstrom": [[1.98, 3.914, 8.028], [7.871, 2.614, 8.146], [5.545, 5.747, 6.65], [5.304, 7.728, 10.506], [4.013, 0.08, 6.069], [3.378, 2.883, 16.464], [4.105, 5.365, 10.746], [2.313, 5.653, 11.215], [9.98, 6.447, 5.268], [7.638, 3.204, 12.729], [4.756, 4.007, 8.417], [3.483, 1.142, 12.483], [0.583, 4.335, 8.757], [7.143, 9.543, 10.098], [2.653, 8.77, 11.662], [0.914, 9.46, 9.007], [7.845, 2.907, 6.531], [1.475, 2.754, 12.562], [2.047, 10.482, 9.553], [8.814, 4.104, 6.009], [8.344, 1.584, 5.695], [6.611, 7.559, 8.327], [1.002, 4.284, 5.614], [5.262, 9.753, 6.686], [1.362, 9.98, 6.493], [8.335, 0.04, 6.217], [10.143, 5.045, 6.108], [7.344, 0.286, 11.2], [5.351, 8.254, 6.062], [5.511, 6.744, 14.614], [8.151, 0.352, 12.606], [2.798, 0.661, 8.321], [2.288, 5.195, 12.718], [4.642, 0.048, 12.778], [2.414, 1.65, 16.93], [9.176, 7.733, 5.906], [5.084, 4.227, 6.848], [10.095, 8.07, 7.203], [2.203, 3.553, 6.44], [0.196, 9.522, 7.558], [6.27, 3.27, 6.28], [4.989, 9.603, 8.273], [2.437, 1.987, 11.585], [9.394, 0.018, 7.473], [8.219, 1.365, 10.302], [4.524, 3.814, 10.011], [2.123, 1.965, 6.135], [5.374, 6.423, 11.455], [5.772, 0.424, 11.654], [5.866, 3.315, 10.727], [6.756, 10.362, 6.557], [8.835, 9.25, 5.288], [1.259, 9.367, 12.297], [3.897, 9.073, 12.637], [10.26, 2.956, 8.93], [2.582, 0.539, 6.722], [6.294, 7.138, 6.779], [3.091, 9.554, 10.325], [7.734, 7.048, 6.098], [5.124, 6.672, 13.016], [8.419, 3.976, 10.349], [7.2, 3.99, 11.42], [6.739, 5.571, 11.429], [2.386, 7.252, 11.193], [1.52, 1.099, 10.575], [10.331, 5.324, 7.711], [3.284, 2.953, 10.524], [1.229, 5.083, 10.125], [8.738, 2.65, 9.48], [4.29, 7.649, 15.263], [3.7, 4.014, 6.031], [5.979, 8.691, 9.326], [7.159, 2.11, 18.013], [1.787, 7.384, 22.204], [5.285, 0.701, 23.732], [0.037, 1.014, 21.906], [5.284, 3.508, 23.67], [1.749, 4.921, 19.601], [8.788, 2.134, 22.199], [6.606, 3.698, 16.195], [1.598, 6.535, 16.284], [1.785, 0.701, 23.727], [3.598, 3.947, 19.645], [1.789, 7.826, 20.215], [5.289, 8.761, 23.678], [5.288, 7.385, 22.209], [3.139, 7.016, 18.184], [0.389, 4.476, 14.765], [3.538, 10.049, 23.304], [9.287, 6.946, 16.059], [0.039, 10.051, 23.302], [6.786, 4.778, 17.894], [3.537, 1.015, 21.912], [8.788, 5.948, 23.729], [5.282, 5.947, 23.732], [7.041, 8.793, 21.727], [1.806, 0.742, 18.552], [0.037, 6.267, 21.91], [9.839, 3.024, 15.88], [3.692, 0.116, 19.214], [1.786, 5.947, 23.725], [3.537, 6.268, 21.909], [1.783, 3.508, 23.665], [7.036, 6.269, 21.917], [0.224, 4.535, 17.588], [3.53, 3.537, 21.715], [0.034, 4.797, 23.294], [5.186, 2.267, 19.731], [0.037, 8.788, 21.724], [8.808, 4.69, 19.524], [0.066, 3.615, 19.437], [3.533, 4.798, 23.296], [5.286, 2.133, 22.203], [0.004, 6.856, 18.448], [2.98, 3.425, 15.021], [7.038, 10.051, 23.308], [6.935, 10.199, 19.145], [1.786, 2.133, 22.196], [3.53, 8.549, 19.525], [1.79, 8.759, 23.673], [8.786, 3.509, 23.668], [0.032, 3.539, 21.711], [0.032, 8.559, 19.5], [2.806, 8.176, 16.534], [8.735, 0.818, 18.624], [8.817, 2.206, 20.089], [7.035, 3.542, 21.717], [7.037, 1.018, 21.918], [8.789, 8.76, 23.681], [8.525, 4.504, 16.228], [0.333, 7.279, 13.89], [7.035, 4.798, 23.301], [6.872, 3.661, 19.566], [5.455, 0.735, 18.137], [8.7, 7.9, 20.12], [8.792, 0.702, 23.729], [8.714, 5.836, 17.804], [10.146, 2.041, 17.722], [5.267, 4.83, 19.984], [5.374, 7.895, 19.997], [6.896, 10.044, 16.473], [3.546, 8.791, 21.722], [7.497, 7.559, 17.898], [8.788, 7.387, 22.21], [0.048, 0.122, 19.469], [1.672, 9.331, 15.243], [0.202, 6.168, 15.271], [8.224, 8.649, 16.364], [0.389, 9.085, 13.992], [6.64, 7.911, 15.009], [9.244, 9.402, 14.845], [1.809, 3.903, 13.806], [3.324, 4.012, 17.64], [1.514, 5.893, 18.039], [5.835, 5.268, 15.172], [7.051, 8.445, 19.668], [8.383, 1.814, 13.621], [1.793, 2.313, 19.909], [10.013, 1.818, 14.351], [9.284, 9.484, 17.691], [5.493, 9.331, 15.528], [4.468, 9.559, 17.029], [5.207, 10.485, 14.268], [7.786, 2.353, 15.266], [4.956, 2.312, 16.616], [1.804, 9.244, 18.09]]}, "structure_after_r2SCAN": {"cell_angstrom": [10.5, 10.5, 29.0], "elements": "O O O O O Si O Si O O O O Si O Si O Si O Si O O O O Si O Si Si Si O Si O O O Si O Si Si O Si Si O O Si O O Si O Si O O O O O O O Si Si O O O O Si O O O O O O Si O O Si O Hf O O O O Hf Hf O O Hf O O Hf O O Hf O Hf O O O O O Hf O Hf O O O O O O O Hf O O O Hf Hf Hf O O Hf O Hf Hf O O O Hf Hf Hf O O O O O O Hf Hf Hf O O Hf O O O O O O Hf O O Al Nb Nb O O Al O Al O Al Al O O O Al O O O O O", "tags": "0001011101010110011000000001011011100000001011011100110001011111101111011222212112112211212122221211222212212112211212122211112221121112111112121111111111111111111111", "positions_angstrom": [[1.98, 3.914, 8.028], [7.871, 2.614, 8.146], [5.545, 5.747, 6.65], [5.225, 7.723, 10.443], [4.013, 0.08, 6.069], [2.988, 2.848, 16.271], [4.007, 5.356, 10.687], [2.238, 5.701, 11.177], [9.98, 6.447, 5.268], [7.508, 3.194, 12.688], [4.756, 4.007, 8.417], [3.342, 1.227, 12.411], [0.583, 4.335, 8.757], [7.088, 9.533, 10.093], [2.545, 8.805, 11.619], [0.914, 9.46, 9.007], [7.845, 2.907, 6.531], [1.26, 2.842, 12.366], [2.023, 10.499, 9.54], [8.814, 4.104, 6.009], [8.344, 1.584, 5.695], [6.611, 7.559, 8.327], [1.002, 4.284, 5.614], [5.262, 9.753, 6.686], [1.362, 9.98, 6.493], [8.335, 0.04, 6.217], [10.143, 5.045, 6.108], [7.242, 0.299, 11.15], [5.351, 8.254, 6.062], [5.173, 6.711, 14.496], [8.056, 0.309, 12.547], [2.798, 0.661, 8.321], [2.13, 5.268, 12.677], [4.493, 0.122, 12.702], [1.982, 1.638, 16.705], [9.176, 7.733, 5.906], [5.084, 4.227, 6.848], [10.095, 8.07, 7.203], [2.203, 3.553, 6.44], [0.196, 9.522, 7.558], [6.27, 3.27, 6.28], [4.989, 9.603, 8.273], [2.292, 2.045, 11.498], [9.394, 0.018, 7.473], [8.16, 1.371, 10.283], [4.443, 3.807, 9.984], [2.123, 1.965, 6.135], [5.259, 6.413, 11.374], [5.663, 0.458, 11.596], [5.775, 3.305, 10.707], [6.756, 10.362, 6.557], [8.835, 9.25, 5.288], [1.116, 9.379, 12.144], [3.757, 9.137, 12.622], [10.26, 2.956, 8.93], [2.582, 0.539, 6.722], [6.294, 7.138, 6.779], [3.078, 9.599, 10.317], [7.734, 7.048, 6.098], [4.881, 6.676, 12.887], [8.356, 3.979, 10.339], [7.106, 3.994, 11.38], [6.632, 5.572, 11.385], [2.355, 7.289, 11.112], [1.413, 1.115, 10.502], [10.331, 5.324, 7.711], [3.181, 2.965, 10.443], [1.171, 5.12, 10.094], [8.728, 2.657, 9.482], [3.924, 7.59, 15.113], [3.7, 4.014, 6.031], [5.944, 8.681, 9.308], [6.722, 2.129, 17.79], [1.322, 7.383, 21.965], [4.819, 0.7, 23.493], [-0.429, 1.013, 21.667], [4.818, 3.507, 23.431], [1.3, 4.937, 19.376], [8.322, 2.133, 21.96], [6.275, 3.613, 16.005], [1.157, 6.578, 16.044], [1.319, 0.7, 23.488], [3.163, 3.988, 19.435], [1.329, 7.833, 19.974], [4.823, 8.76, 23.439], [4.822, 7.384, 21.97], [2.684, 6.999, 17.965], [0.012, 4.559, 14.514], [3.072, 10.049, 23.064], [8.854, 6.936, 15.811], [-0.427, 10.051, 23.063], [6.353, 4.763, 17.651], [3.071, 1.014, 21.673], [8.322, 5.948, 23.49], [4.817, 5.946, 23.493], [6.575, 8.792, 21.488], [1.345, 0.749, 18.33], [-0.429, 6.266, 21.671], [9.557, 3.09, 15.736], [3.24, 0.133, 18.998], [1.32, 5.947, 23.486], [3.071, 6.267, 21.67], [1.318, 3.507, 23.426], [6.571, 6.268, 21.678], [-0.125, 4.509, 17.338], [3.065, 3.537, 21.476], [-0.431, 4.796, 23.055], [4.742, 2.287, 19.513], [-0.429, 8.787, 21.485], [8.385, 4.68, 19.26], [-0.356, 3.614, 19.212], [3.067, 4.797, 23.057], [4.82, 2.132, 21.964], [-0.445, 6.847, 18.207], [2.611, 3.425, 14.843], [6.573, 10.05, 23.069], [6.502, 10.219, 18.947], [1.32, 2.132, 21.957], [3.072, 8.56, 19.301], [1.324, 8.758, 23.434], [8.32, 3.508, 23.429], [-0.434, 3.538, 21.472], [-0.427, 8.558, 19.269], [2.398, 8.168, 16.318], [8.299, 0.826, 18.39], [8.354, 2.195, 19.855], [6.569, 3.541, 21.478], [6.571, 1.018, 21.679], [8.323, 8.759, 23.442], [8.142, 4.49, 16.029], [-0.09, 7.376, 13.628], [6.569, 4.798, 23.062], [6.435, 3.672, 19.339], [5.004, 0.742, 17.952], [8.239, 7.889, 19.881], [8.326, 0.701, 23.49], [8.26, 5.864, 17.574], [9.761, 2.049, 17.555], [4.843, 4.854, 19.751], [4.922, 7.909, 19.746], [6.522, 10.035, 16.327], [3.08, 8.79, 21.483], [7.063, 7.562, 17.666], [8.322, 7.386, 21.97], [-0.392, 0.116, 19.262], [1.298, 9.341, 15.01], [-0.212, 6.248, 14.994], [7.857, 8.67, 16.144], [0.03, 9.182, 13.749], [6.275, 7.908, 14.858], [8.909, 9.448, 14.707], [1.475, 3.969, 13.653], [2.938, 3.967, 17.445], [1.073, 5.91, 17.807], [5.493, 5.218, 14.996], [6.598, 8.461, 19.437], [8.216, 1.778, 13.554], [1.351, 2.312, 19.685], [9.85, 1.847, 14.237], [8.886, 9.47, 17.512], [5.13, 9.315, 15.392], [4.055, 9.546, 16.841], [5.013, 10.581, 14.202], [7.568, 2.264, 15.165], [4.55, 2.26, 16.405], [1.391, 9.248, 17.853]]}, "run_times": ["melt and quench of 2 cells with the learned potential PET-MAD, 64 runs (166 atoms): 2,433 to 7,485 s each on 4 vCPUs (AMD EPYC, Intel Xeon).", "r²SCAN relaxation, 128 runs (166 atoms): 93 to 1,123 s each on 16 vCPUs (AMD EPYC, Intel Xeon).", "HSE06 single point, 4 runs (166 atoms): 483 to 681 s each on 16 vCPUs (AMD EPYC)."]}